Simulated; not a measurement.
{"formula": "Ca3(PO4)2", "space_group": "Amm2", "property": "effective masses", "method": {"name": "r²SCAN without spin–orbit coupling or phonons, as the bare bands' conductivity masses, averaged over each edge's carriers at 300 K", "program": "The DFT code and BoltzTraP2 26.3.1", "known_error": "In our tests against HSE06 with spin–orbit coupling, r²SCAN's mean masses were 8% off for the electrons of 12 semiconductors and 13% off for the holes of nine, which were mostly too light."}, "notes": ["A carrier's mass is the harmonic mean over directions.", "The distance to the next band is the least at one k-point, among the states within 0.1 eV of the edge.", "Coordinates of k are in the reciprocal axes of the conventional cell.", "The remaining notes are on the crystal's structure and ground state.", "The gap in r²SCAN is typically 20 to 30% too narrow, by our tests."], "caution": "The crystal's structure or ground state is in some doubt; see the notes after the results.", "structure": {"cell": {"a": 7.159, "b": 5.564, "c": 8.806}, "sites": [["Ca", "2a", 0, 0, 0], ["Ca", "4c", 0.2716, 0, 0.3161], ["P", "2a", 0, 0, 0.6576], ["P", "2b", 0.5, 0, 0.9564], ["O", "4c", 0.1726, 0, 0.5592], ["O", "4c", 0.3193, 0, 0.0534], ["O", "4d", 0, 0.2262, 0.7657], ["O", "4e", 0.5, 0.2263, 0.8559]], "relaxed_in": "r²SCAN", "starting_structure": "a calculated one from the Materials Project"}, "values": {"electron_mass_mₑ": 0.68, "electron_masses_by_direction_mₑ": {"along b": 0.54, "along c": 0.73, "along a": 0.83}, "electron_density_of_states_mass_mₑ": 0.66, "effective_density_of_conduction_states_at_300_K_per_cm3": 1.3e+19, "conduction_bottom_at": "Γ", "distance_to_the_next_conduction_band_eV": 0.45, "hole_mass_mₑ": 2.7, "hole_masses_by_direction_mₑ": {"along b": 1.4, "along c": 2.9, "along a": 39}, "hole_density_of_states_mass_mₑ": 3.8, "effective_density_of_valence_states_at_300_K_per_cm3": 1.8e+20, "valence_top_at": "zone-boundary point k = (0.5, 0, 0)", "distance_to_the_next_valence_band_eV": 0.16}, "ground_state": {"method": "r²SCAN", "program": "dft", "energy_above_hull_meV_per_atom": 89, "magnetic_order": "none"}, "notes_on_the_results": {"notes": ["The remaining notes are on the crystal's structure and ground state.", "The crystal's relaxation began in space group C2 with 13 atoms in the primitive cell, and ended within 0.03 Å of the higher symmetry of space group Amm2.", "The crystal lies 89 meV per atom above another structure of this formula, one from the Materials Project in space group R3.", "Another structure of this formula, a measured one (COD 9005865) in space group R-3m, lies 75 meV per atom below the crystal."]}, "run_times": {"this_property": ["r²SCAN single point with band energies, 5 runs (13 atoms, 60 k-points): from 9 s (bands at 88 k-points) to 32 s (bands at 320 k-points) on 16 vCPUs (Intel Xeon), summing to 1.9 min.", "BoltzTraP2, band interpolation and Boltzmann transport (13 atoms, 4 bands, 480 irreducible k-points): 5 s on 4 vCPUs (Intel Xeon).", "Together these used 31 vCPU-minutes."]}}